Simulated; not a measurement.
{"formula": "Cu2AlBS4", "space_group": "I-4", "property": "core-level shift in X-ray photoemission", "of": {"line": "Cu 2p", "reference": "copper, in space group 225"}, "method": {"name": "r²SCAN without spin–orbit coupling, with a core electron taken out of one atom in a supercell of 64 atoms, and the valence electrons relaxed (ΔSCF). Our own script subtracts the reference crystal's result", "program": "VASP 6.6.1, with our DFT code and pydefect 0.10.1 for a charged supercell's images", "known_error": "In our tests on 31 lines of mostly covalent crystals with a gap and no oxygen or halogen, it missed the measured shifts by 0.3 eV on average, usually too high, and by about 0.9 in diamond, AlN and ZnS, while in ionic oxides most shifts were about 1 eV too high."}, "notes": ["The hole leaves the supercell charged. The screening part includes a correction of +0.30 eV for its periodic images, with the electrons' permittivity of 6.7 to 6.9 that our DFT code gives in r²SCAN.", "Counted from the valence band's top, as the known error's measurements of such crystals are too, a shift tells as much of that top as of the atom's charge. Counted from the Fermi level, as most spectra are, the line would lie higher by up to that top's real distance from the conduction band. The top is r²SCAN's, whose error differs between kinds of state, so a small shift between two crystals with unlike tops may be the functional's.", "The sites of Cu are numbered as the structure lists them, and a value without a site is the mean over its atoms.", "A positive shift is a higher binding energy than the reference's. The initial-state part is from the level's depth in the ground state, and the screening part is positive where the hole is screened less well than in the reference. Satellites, vibrations and surfaces are left out.", "The level's depth is from the crystal's own cell, and the screening part from two runs of the supercell with the same settings, with the hole and without. There the hole's atom is a species of its own, and the others may have softer PAW files.", "The reference was calculated at its measured structure.", "The remaining notes are on the crystal's structure and ground state.", "r²SCAN puts Cu's and Ag's filled d levels too high, so such a compound's gap is typically 0.6 to 1.1 eV too narrow, and can close."], "values": {"binding_energy_from_the_valence_band_top_eV": 932.4, "binding_energy_shift_eV": -0.3, "initial_state_part_eV": -1.39, "screening_part_eV": 1.09, "binding_energy_from_the_valence_band_top_by_site_eV": {"Cu1": 932.41, "Cu2": 932.4}, "binding_energy_shift_by_site_eV": {"Cu1": -0.29, "Cu2": -0.3}, "initial_state_part_by_site_eV": {"Cu1": -1.36, "Cu2": -1.42}, "screening_part_by_site_eV": {"Cu1": 1.06, "Cu2": 1.12}, "counted_from": "the valence band's top", "reference_counted_from": "the Fermi level"}, "structure": {"cell": {"a": 5.122, "c": 9.85}, "sites": [["Cu", "2a", 0, 0, 0], ["Cu", "2c", 0, 0.5, 0.25], ["Al", "2b", 0, 0, 0.5], ["B", "2d", 0, 0.5, 0.75], ["S", "8g", 0.2192, 0.2794, 0.6362]], "relaxed_in": "r²SCAN", "starting_structure": "a calculated one, made by putting other elements into a structure from the Materials Project or the Crystallography Open Database and relaxing it with the learned potential PET-OMat"}, "ground_state": {"method": "r²SCAN", "program": "our DFT code", "energy_above_hull_meV_per_atom": 12, "magnetic_order": "none"}, "run_times": {"this_property": ["Our DFT code, r²SCAN DFPT permittivity and Born charges with their ground state (8 atoms, 128 k-points, further k-points of its own for the field's response): 15 s on 16 vCPUs (AMD EPYC).", "pydefect, image-charge correction: 2 s on 4 vCPUs (AMD EPYC).", "Its runs, timed or not, include those on its reference."]}}